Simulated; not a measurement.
{"formula": "Ti4BCl6", "space_group": "P-42_1m", "property": "magnetic ground state among collinear orders", "method": {"name": "r²SCAN+U (U = 1.4 eV on Ti)", "program": "dft", "known_error": "On oxides and halides with a U in our tests, it told rightly whether a magnet has a net moment or is an antiferromagnet in 158 of 184, missed measured ordered moments by 0.3 μB on average, and gave an order to 10 of 11 that really have none. Its competing phases and elements may have used any of our builds. Put on one zero, their energies agreed within 0.13 meV per atom in nine of ten, but about one magnetic run in fifty ended in another state."}, "notes": ["The moments are spins alone, and a site's is that within a sphere whose radius is about 0.4 of its atom's shortest bond.", "A label such as Ti2 counts that element's sites, in the structure's order.", "In our tests on five chlorides and bromides, the gap in r²SCAN with a U was up to 1.5 eV too narrow.", "A U can give moments to a compound with one d electron that really has none, as it does the metal SrVO₃, and VO₂, whose ions really pair.", "With a U, an order of the d orbitals can distort a crystal far more than it really does."], "caution": "Some of these results are doubtful; see the notes after them.", "structure": {"cell": {"a": 11.62, "c": 3.464}, "sites": [["Ti", "4e", 0.0882, 0.5882, 0.0062], ["Ti", "4e", 0.3641, 0.8641, 0.5078], ["B", "2c", 0, 0.5, 0.5125], ["Cl", "4e", 0.2053, 0.7053, 0.5001], ["Cl", "8f", 0.0404, 0.2409, 0.9956]], "relaxed_in": "r²SCAN+U (U = 1.4 eV on Ti)", "starting_structure": "a guess, made by putting other elements into another crystal's structure, and relaxing or resizing it with learned potentials"}, "values": {"magnetic_order": "antiferromagnetic", "kind_of_order_is_decided_in_this_method": true, "net_moment_μB_per_formula_unit": 0.0, "site_moments_μB": {"Ti2": [1.03, -1.03], "Ti1": [0.6, -0.6], "B": [0.11, -0.11]}, "list_of_orders": [{"order": "the ground state's order (spins opposed in none of the Ti1–Ti1 pairs at 2.90 Å, half of the Ti1–Ti2 pairs at 3.18 Å, none of the Ti2–Ti2 pairs at 4.47 Å, half of the Ti1–Ti2 pairs at 4.85 Å, none of the Ti2–Ti2 pairs at 6.39 Å and 2/3 of the Ti1–Ti1 pairs at 6.92 Å)", "energy_meV_per_magnetic_atom": -75}, {"order": "spins opposed in none of the Ti1–Ti1 pairs at 2.90 Å, half of the Ti1–Ti2 pairs at 3.18 Å, none of the Ti2–Ti2 pairs at 4.47 Å, half of the Ti1–Ti2 pairs at 4.85 Å, none of the Ti2–Ti2 pairs at 6.39 Å and none of the Ti1–Ti1 pairs at 6.92 Å", "energy_meV_per_magnetic_atom": -75}, {"order": "spins opposed in all of the Ti1–Ti1 pairs at 2.90 Å, half of the Ti1–Ti2 pairs at 3.18 Å, none of the Ti2–Ti2 pairs at 4.47 Å, half of the Ti1–Ti2 pairs at 4.85 Å, none of the Ti2–Ti2 pairs at 6.39 Å and 1/3 of the Ti1–Ti1 pairs at 6.92 Å", "energy_meV_per_magnetic_atom": -44}, {"order": "parallel spins", "energy_meV_per_magnetic_atom": 0}]}, "ground_state": {"method": "r²SCAN+U", "program": "dft", "energy_above_hull_meV_per_atom": 19}, "notes_on_the_results": {"notes": ["By their coarse meshes of k-points, the list's energies can be several meV off.", "The crystal's relaxation began in space group Pbam with 22 atoms in the primitive cell, and didn't keep that symmetry.", "The lowest calculated mixture of competing phases rests on the fitted energy of Ti, with which that metal's compounds are usually off by 0.1 eV for each of its atoms, and seldom by over 0.3. Alloys and other metal-rich compounds of Ti are left out in r²SCAN+U, and one of them might lower the mixture.", "Spins are parallel out to 3.15 Å, and opposed in all of the Ti1–Ti2 pairs at 3.20 Å and in all of the Ti1–Ti1 pairs at 3.46 Å.", "This is the lowest state found from 67 collinear starts. The list's distances and energies, per Ti, are from rougher runs with fewer k-points, on one structure close to the final one. With the two compared states relaxed and with the full k-points, this state lies 46 meV per Ti below the state that parallel spins led to. Some spins of a parallel start turned over by themselves, so there is no relaxed parallel state to compare with. The list leaves out further states, from −44 up. In the list, the state at 0 is a metal.", "The electrons with a U may settle in several states, and this is the lowest that a search found in this cell. The orbitals with a U have less symmetry than the starting structure, and the atoms were free to follow. A run that starts from free atoms' orbitals, with high parallel spins, ends instead in a metal. That lies 2 meV per atom above the lowest state that a search of the orbitals finds, with both on a starting guess that a learned potential had relaxed and DFT hadn't."]}}